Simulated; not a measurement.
{"formula": "HfTaMo2", "space_group": "P4/mmm", "property": "electric field gradients and quadrupole couplings", "method": {"name": "r²SCAN", "program": "dft", "known_error": "In our tests on 74 crystals, 83 quadrupole couplings of various elements lay typically 10% from the measured ones, and within 25% four times in five, though small ones can be far off."}, "notes": ["The gradients are for atoms at rest. Vzz is the tensor's principal value of largest size. A coupling is the size of eQVzz/h, for the isotope's tabulated quadrupole moment Q (Stone, IAEA, INDC(NDS)-0833, 2021).", "Spin–orbit coupling is left out, which can move the gradients at and beside Hf and Ta. In our tests it moved some heavy elements' by next to nothing, and Bi's in Bi₂Se₃ by over half."], "caution": "Some of these results are doubtful; see the notes after them.", "values": {"sites": {"Hf": {"Vzz_1e21_V_per_m2": -1.74, "asymmetry": 0.0, "Vzz_axis": "along c", "isotope": "177Hf", "quadrupole_coupling_size_MHz": 142, "highest_NQR_line_MHz": 30.5}, "Ta": {"Vzz_1e21_V_per_m2": 1.89, "asymmetry": 0.0, "isotope": "181Ta", "quadrupole_coupling_size_MHz": 145, "highest_NQR_line_MHz": 31.1}, "Mo": {"Vzz_1e21_V_per_m2": 0.68, "asymmetry": 0.0, "isotope": "95Mo", "quadrupole_coupling_size_MHz": 0.363, "highest_NQR_line_MHz": 0.109}}}, "structure": {"cell": {"a": 3.249, "c": 6.585}, "sites": [["Hf", "1a", 0, 0, 0], ["Ta", "1b", 0, 0, 0.5], ["Mo", "2h", 0.5, 0.5, 0.2622]], "relaxed_in": "r²SCAN", "starting_structure": "a calculated one from the Alexandria database"}, "ground_state": {"method": "r²SCAN", "program": "dft", "energy_above_hull_meV_per_atom": 95, "magnetic_order": "none"}, "notes_on_the_results": {"notes": ["At Ta and Mo, a coarser mesh of k-points may change the gradient by up to a quarter, or by 0.04 × 10²¹ V/m² where it is small."]}, "run_times": {"this_property": ["r²SCAN single point with electric field gradients (4 atoms, 13,824 k-points): 22 s on 16 vCPUs (Intel Xeon).", "r²SCAN single point with electric field gradients (4 atoms, 5,776 k-points): 27 s on 4 vCPUs (AMD EPYC).", "Together these used 7.7 vCPU-minutes."]}}